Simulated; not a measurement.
{"formula": "ZrCo6Ge6", "space_group": "Immm", "property": "relaxed structure and formation energy", "method": {"name": "r²SCAN", "program": "dft", "known_error": "On alloys and other crystals with few anions or none in our tests, it missed measured formation enthalpies by 0.05 eV per atom and volumes by 1.5% on average. Its competing phases and elements may have used any of our builds. Put on one zero, their energies agreed within 0.13 meV per atom in nine of ten, but about one magnetic run in fifty ended in another state."}, "notes": ["A learned potential took the relaxation's first steps, and DFT finished it. No distortion of lower symmetry was looked for, except any that an order of spins or orbitals brings, so the crystal may be unstable against one.", "The hull is built from a list of measured and predicted phases of these elements, in the same method. Most of those were relaxed by a learned potential and then loosely by DFT, which in a few left the potential's cell as it was.", "In our tests the cohesive energies of 22 transition metals missed by 0.4 eV per atom on average, and a compound carries its elements' errors in proportion.", "The states at the Fermi level are averaged over about 0.1 eV.", "A label such as Co1 counts that element's sites, in the structure's order.", "The formation energy is relative to ω-Zr (lower in r²SCAN than its usual form), ferromagnetic fcc Co (lower in r²SCAN than its usual form) and diamond Ge.", "r²SCAN puts the magnetic metals Cr, Fe and Co too low in energy beside many of their compounds, so one that has been made can seem unstable, most of all where that element is among its competing phases. In our tests, the formation energies of CoSb, Co₂P, Zr₂Co, HfCo₂, FeGe, FeSi and Cr₃Si lay about 0.1 to 0.2 eV per atom above measured ones, but those of Pt's alloys with Cr or Fe (CrPt₃, FePt, FePt₃ and Fe₃Pt) lay about as far below."], "structure": {"cell": {"a": 5.035, "b": 7.674, "c": 8.684}, "sites": [["Zr", "2a", 0, 0, 0], ["Co", "4h", 0, 0.2461, 0.5], ["Co", "8k", 0.25, 0.25, 0.25], ["Ge", "4g", 0, 0.3411, 0], ["Ge", "4i", 0, 0, 0.3332], ["Ge", "4j", 0.5, 0, 0.1644]], "relaxed_in": "r²SCAN", "before_relaxation": {"source": "a calculated one from the Alexandria database", "space_group": "Immm", "cell": {"a": 5.079, "b": 7.765, "c": 8.761}, "sites": [["Zr", "2a", 0, 0, 0], ["Co", "4h", 0, 0.247, 0.5], ["Co", "8k", 0.25, 0.25, 0.25], ["Ge", "4g", 0, 0.3409, 0], ["Ge", "4i", 0, 0, 0.3333], ["Ge", "4j", 0.5, 0, 0.1649]]}}, "values": {"formation_energy_eV_per_atom": -0.18, "energy_above_hull_meV_per_atom": 63, "cohesive_energy_eV_per_atom": 4.59, "band_gap_eV": 0.0, "states_at_fermi_level_per_eV_per_atom": 0.55, "unenhanced_sommerfeld_coefficient_mJ_per_K2_per_mol_of_atoms": 1.3, "density_g_per_cm3": 8.72, "volume_Å3_per_atom": 12.91, "magnetic_order": "none", "list_of_orders": [{"order": "spins opposed in 3/4 of the Co1–Co2 pairs at 2.50 Å, half of the Co2–Co2 pairs at 2.56 Å, all of the Co1–Co1 pairs at 3.82 Å and all of the Co2–Co2 pairs at 3.88 Å (0.2 to 0.6 μB on Co)", "energy_meV_per_magnetic_atom": -21}, {"order": "spins opposed in half of the Co1–Co2 pairs at 2.50 Å, all of the Co2–Co2 pairs at 2.56 Å, all of the Co1–Co1 pairs at 3.82 Å and all of the Co2–Co2 pairs at 3.88 Å (0.4 μB on Co)", "energy_meV_per_magnetic_atom": -17.9}, {"order": "spins opposed in all of the Co1–Co1 pairs at 3.82 Å (0.5 μB on only 1/3 of the Co)", "energy_meV_per_magnetic_atom": -17.7}, {"order": "spins opposed in all of the Co1–Co2 pairs at 2.50 Å, none of the Co2–Co2 pairs at 2.56 Å, all of the Co1–Co1 pairs at 3.82 Å and all of the Co2–Co2 pairs at 3.88 Å (0.3 μB on Co)", "energy_meV_per_magnetic_atom": -17.6}, {"order": "parallel spins (0.9 to 1.3 μB on Co)", "energy_meV_per_magnetic_atom": 0}], "dimensions_of_bonding": 3, "is_polar": false, "nearest_neighbours_Å": {"Co–Ge": 2.38, "Ge–Ge": 2.44, "Zr–Ge": 2.62}, "neighbours": {"Zr": "8 Ge (2 at 2.62 and 6 at 2.89 Å) and 12 Co (8 at 3.16 and 4 at 3.18 Å)", "Co1": "6 Ge (2 at 2.38, 2 at 2.42 and 2 at 2.60 Å), 4 Co at 2.51 Å and 2 Zr at 3.18 Å [distorted icosahedron]", "Co2": "6 Ge (4 at 2.41 and 2 at 2.61 Å), 4 Co (2 at 2.51 and 2 at 2.52 Å) and 2 Zr at 3.16 Å [distorted icosahedron]", "Ge1": "1 Ge at 2.44 Å, 6 Co (2 at 2.60 and 4 at 2.61 Å) and 1 Zr at 2.62 Å", "Ge2": "6 Co (2 at 2.38 and 4 at 2.41 Å), 1 Zr at 2.89 Å and 3 Ge (1 at 2.90 and 2 at 2.91 Å)", "Ge3": "6 Co (4 at 2.41 and 2 at 2.42 Å), 3 Ge (1 at 2.86 and 2 at 2.91 Å) and 2 Zr at 2.89 Å"}, "lowest_mixture_of_other_formulas": [{"formula": "CoGe", "space_group": "Pnma", "share_of_atoms": 0.654, "formation_energy_eV_per_atom": -0.104, "structure_is_by_analogy": true}, {"formula": "Zr4Co7Ge6", "space_group": "Im-3m", "share_of_atoms": 0.327, "formation_energy_eV_per_atom": -0.535, "structure_is_from": "the Materials Project"}, {"formula": "Ge", "share_of_atoms": 0.019}], "energy_above_that_mixture_meV_per_atom": 63}, "measured": ["Measured on ZrCo6Ge6 (P6/mmm): density 8.45 g/cm³.", "Measured on ZrCo6Ge6 (P6/mmm): volume 13.32 Å³/atom (diffraction)."], "notes_on_the_results": {"notes": ["Another structure of this formula, a measured one (COD 1535621) in space group P6/mmm, lies 3 meV per atom below the crystal, which counts as a tie, and has nearly the same volume.", "This is the lowest state found from 19 collinear starts. The list's distances and energies, per Co, are from rougher runs with fewer k-points, on the structure relaxed from parallel spins. With the two compared states relaxed and with the full k-points, this state lies 35 meV per Co below parallel spins. The list leaves out further states, from −17.7 up."]}, "run_times": {"relaxation_and_ground_state": ["The learned potential PET-OMat, first guess at the structure, which DFT may not use (13 atoms): 9 s on 4 vCPUs (AMD EPYC).", "r²SCAN single point, 7 runs (13 atoms): from 9 s (180 k-points, light settings) to 1.9 min (180 k-points, spin-polarised, light settings) on 4 vCPUs (AMD EPYC), summing to 3.9 min.", "r²SCAN single point, 24 runs: from 11 s (13 atoms, 600 k-points) to 1.7 min (26 atoms, 300 k-points, spin-polarised) on 16 vCPUs (AMD EPYC), summing to 17 min.", "r²SCAN relaxation, 12 runs: from 12 s (13 atoms, 256 k-points, 5 steps) to 7.5 min (26 atoms, 128 k-points, spin-polarised, 10 steps) on 16 vCPUs (AMD EPYC), summing to 23 min.", "r²SCAN single point with band energies (13 atoms, 288 k-points, bands at 228 k-points): 18 s on 16 vCPUs (AMD EPYC).", "Together these used 11 vCPU-hours."]}}